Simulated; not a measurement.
{"formula": "CaTiO3", "space_group": "I4/mcm", "property": "band gap under pressure", "method": {"name": "r²SCAN, from cells of slightly less and more volume with the shape and atoms relaxed, at 0 K", "program": "dft", "known_error": "In our tests of r²SCAN on nine mostly stiff crystals without moments, the gap's dE/d ln V was on average 1.0 eV from the measured one and its dE/dP 7 meV per GPa, though a soft crystal's error per GPa can be many times that."}, "notes": ["The remaining notes are on the crystal's structure and ground state.", "The gap in r²SCAN is typically 20 to 30% too narrow, by our tests."], "caution": "Some of these results are doubtful; see the notes after them.", "structure": {"cell": {"a": 5.362, "c": 7.778}, "sites": [["Ca", "4b", 0, 0.5, 0.25], ["Ti", "4c", 0, 0, 0], ["O", "4a", 0, 0, 0.25], ["O", "8h", 0.1914, 0.6914, 0]], "relaxed_in": "r²SCAN", "starting_structure": "a calculated one from the Materials Project"}, "values": {"gap_slope_with_pressure_meV_per_GPa": 19.6, "gap_slope_with_log_volume_eV": -3.68, "least_direct_gap_slope_with_log_volume_eV": -3.65, "hydrostatic_bulk_modulus_GPa": 188}, "measured": ["Measured on CaTiO3 (Pnma): bulk modulus 170 GPa (in situ X-ray diffraction equation of state).", "Measured on CaTiO3 (perovskite, Pnma): bulk modulus 177 GPa (isotropic aggregate).", "Measured on CaTiO3 (Pnma): bulk modulus 176 GPa."], "ground_state": {"method": "r²SCAN", "program": "dft", "energy_above_hull_meV_per_atom": 18, "band_gap_eV": 2.74, "magnetic_order": "none"}, "notes_on_the_results": {"notes": ["With 2% less and more volume (steps of 0.02 in ln V), and the shape and atoms relaxed, the pressure changes by +3.91 and −3.60 GPa, which is a bulk modulus of 188 GPa. Each 1% of volume changes a by 0.38% and c by 0.23%.", "The r²SCAN gap changes by +74 meV when squeezed and by −73 meV when stretched, so dE/d ln V is −3.68 eV and dE/dP is 19.6 meV per GPa.", "The least direct gap changes by +74 meV when squeezed and by −72 meV when stretched, so its dE/d ln V is −3.65 eV and its dE/dP is 19.4 meV per GPa.", "A small strain leads to a lower energy, so the structure may be unstable, and these results are for it with its symmetry kept.", "The remaining notes are on the crystal's structure and ground state.", "The crystal lies 18 meV per atom above another structure of this formula, a measured one (COD 1567488) in space group Pnma."]}, "run_times": {"this_property": ["r²SCAN relaxation in a fixed cell, 5 runs (10 atoms, 7×7×7 k-mesh): from 5 s (1 step) to 12 s (3 steps) on 4 vCPUs (AMD EPYC), summing to 39 s.", "r²SCAN single point with band energies, 3 runs (10 atoms, 75 k-points, bands at 46 k-points): 3 s each on 4 vCPUs (AMD EPYC), summing to 9 s.", "Together these used 3.2 vCPU-minutes."]}}